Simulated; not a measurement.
{"formula": "La3AlTe6", "space_group": "Cmc2_1", "property": "spin–orbit splittings at the band edges", "method": {"name": "r²SCAN with spin–orbit coupling", "program": "dft", "known_error": "In our tests on 11 semiconductors with no atom heavier than tellurium, r²SCAN's split-off energies were typically 5% under the measured ones (in Carrier and Wei, arXiv:cond-mat/0403409), while its gaps are usually too narrow, and its spin splittings have had only one test against measurement (Sakano et al., arXiv:1205.3005)."}, "notes": ["The bands, and so the gap, were made self-consistent with spin–orbit coupling, with no atom moved.", "Coordinates of k are in the reciprocal axes of the conventional cell.", "The remaining notes are on the crystal's structure and ground state.", "The gap in r²SCAN+rVV10 is typically 20 to 30% too narrow, by our tests.", "With spin–orbit coupling a gap in r²SCAN+rVV10 is usually too narrow, so it needn't be nearer the real one than the gap without."], "caution": "Some of these results are doubtful; see the notes after them.", "structure": {"cell": {"a": 12.517, "b": 15.355, "c": 7.452}, "sites": [["La", "4a", 0, 0.0986, 0], ["La", "8b", 0.1807, 0.4026, 0.1063], ["Al", "4a", 0, 0.2975, 0.647], ["Te", "4a", 0, 0.2789, 0.2981], ["Te", "4a", 0, 0.458, 0.7836], ["Te", "8b", 0.1626, 0.0357, 0.3024], ["Te", "8b", 0.1676, 0.2359, 0.8146]], "relaxed_in": "r²SCAN+rVV10", "starting_structure": "a calculated one from the Alexandria database"}, "values": {"r²SCAN_gap_without_the_coupling_eV": 1.51, "r²SCAN_gap_with_the_coupling_eV": 1.34, "valence_top_at": "Γ", "conduction_bottom_at": "zone-boundary point k = (0, 1, 0)", "valence_spin_splitting_meV": 0, "valence_spin_splitting_coefficient_α_eV_Å": "under 0.05", "conduction_spin_splitting_meV": 0, "conduction_spin_splitting_coefficient_α_eV_Å": "under 0.05"}, "ground_state": {"method": "r²SCAN+rVV10", "program": "dft", "energy_above_hull_meV_per_atom": 30, "magnetic_order": "none"}, "notes_on_the_results": {"notes": ["Without the coupling, the valence edge at Γ has three levels within 169 meV. With it, the second pair of levels there lies 154 meV lower than the first, and the third 387 meV lower. The closest fit to one threefold level has a split-off energy of 283 meV. That doesn't count as a value, since without the coupling another level lies only 192 meV beyond them, and may be among those pairs.", "Without the coupling, the conduction edge isn't a threefold level that lies clear of the other bands, so it gets no split-off energy.", "Spins at the valence edge: the band's two branches lie within 1 meV of each other. Near Γ they have no splitting that is linear in k, or one with a coefficient under 0.05 eV Å. The fit gives about 0.016, which is too small to be resolved here.", "Spins at the conduction edge: the band's two branches lie within 1 meV of each other. Near the zone-boundary point k = (0, 1, 0) they have no splitting that is linear in k, or one with a coefficient under 0.05 eV Å. The fit gives about 0.007, which is too small to be resolved here.", "The remaining notes are on the crystal's structure and ground state.", "The ground state's band edges weren't searched for again with spin–orbit coupling, so its gap with that may be too wide."]}, "run_times": {"this_property": ["r²SCAN single point, 2 runs (20 atoms): 29 s (3×3×3 k-mesh) and 52 s (54 k-points) on 4 vCPUs (AMD EPYC).", "r²SCAN single point with band energies, 2 runs (20 atoms, 3×3×3 k-mesh): 23 s (bands at 28 k-points) and 38 s (bands at 47 k-points) on 16 vCPUs (AMD EPYC).", "r²SCAN+SOC single point with band energies (20 atoms, 3×3×3 k-mesh, with a search for the band edges over many further k-points): 3.8 min on 16 vCPUs (AMD EPYC).", "Together these used 82 vCPU-minutes."]}}